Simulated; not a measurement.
{"formula": "K3NaTh2O6", "space_group": "C2/c", "property": "large polarons", "method": {"name": "r²SCAN, by Fröhlich's model and Feynman's solution of it, from the band masses, the Born charges and the vibrations at Γ", "program": "dft", "known_error": "In our tests on six simple semiconductors and halides, the electrons' coupling lay within 20% of the value that follows from measurements in five (listed by Devreese, arXiv:cond-mat/0004497) and was half of it in CuCl (whose measured phonon we took from memory), and holes, edges of d or f bands and compounds of Pb, Bi or Po weren't tested."}, "notes": ["Spin–orbit coupling is left out. Where an edge is made of the levels of Th, other than s levels, it can change that carrier's mass severalfold, and the other values change with the mass.", "Masses are in electron masses, at the polar phonons' energy from each band edge, and α is the Fröhlich coupling. The model leaves out short-range forces, which can trap a carrier whatever its α.", "Here k is in the reciprocal vectors of the cell that is given.", "The remaining notes are on the crystal's structure and ground state.", "The gap in r²SCAN is typically 20 to 30% too narrow, by our tests.", "With spin–orbit coupling a gap in r²SCAN is usually too narrow, so it needn't be nearer the real one than the gap without."], "values": {"electron_frohlich_coupling": 2.57, "electron_polaron_binding_meV": 152, "electron_polaron_mass_m_e": 0.82, "hole_frohlich_coupling": 9.12, "hole_polaron_binding_meV": null, "hole_polaron_mass_m_e": null, "mean_longitudinal_polar_phonon_meV": 57}, "structure": {"cell": {"a": 6.292, "b": 10.904, "c": 12.613, "beta": 99.54}, "sites": [["K", "4c", 0.25, 0.25, 0], ["K", "8f", 0.2326, 0.0776, 0.4998], ["Na", "4e", 0, 0.9164, 0.25], ["Th", "4e", 0, 0.2506, 0.25], ["Th", "4e", 0, 0.5833, 0.25], ["O", "8f", 0.0991, 0.4166, 0.1517], ["O", "8f", 0.151, 0.2671, 0.6521], ["O", "8f", 0.1503, 0.0995, 0.1527]], "relaxed_in": "r²SCAN", "starting_structure": "a measured one from the Crystallography Open Database"}, "ground_state": {"method": "r²SCAN", "program": "dft", "energy_above_hull_meV_per_atom": 3, "magnetic_order": "none"}, "notes_on_the_results": {"notes": ["ε∞ is 3.19 and ε₀ is 12.7, and 1/ε∞ − 1/ε₀, as a mean over directions, is 0.234. The longitudinal polar modes that screen most lie between 35 and 66 meV.", "Electrons, at Γ: the conductivity mass is 0.49, and α uses ⟨√m⟩² = 0.49. Summed over the polar modes, α is 2.57, and with a mean phonon of 57 meV the length √(ħ/2mω) is 11.6 Å. The polaron is bound by 152 meV, and its mass is 0.82.", "Holes, at Γ: the conductivity mass is 4.5, and α uses ⟨√m⟩² = 6.0, over 2 bands. Summed over the polar modes, α is 9.12, and with a mean phonon of 56 meV the length √(ħ/2mω) is 3.4 Å. The polaron is bound by 655 meV, and its mass is 1100. With the band's anisotropy, the coupling is taken to add to the polaron's mass as α = 11.72 would in a round band. The bands' mixing, which is left out, would make the polaron heavier. By direction and band, the masses run from about 2.3 to 66 or more, so one mass stands for them only roughly. The polaron's binding and mass count as no value, since so strongly coupled a carrier may well trap itself and hop, which a large polaron's model doesn't describe. Another valley at a point near k = (0.28, 1, −0.58), 0.06 eV further from the gap, is left out."]}, "run_times": {"this_property": ["r²SCAN DFPT Γ-point phonons, permittivity and Born charges with their ground state (24 atoms, 30 k-points, further k-points of its own for the field's response): 64 s on 16 vCPUs (AMD EPYC).", "r²SCAN single point with band energies, 4 runs (24 atoms, 30 k-points): from 10 s (bands at 17 k-points) to 23 s (bands at 105 k-points) on 16 vCPUs (AMD EPYC), summing to 57 s.", "Together these used 32 vCPU-minutes."]}}